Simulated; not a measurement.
{"material": "amorphous Si₃N₄", "defect": "Na in place of Si", "method": "These results are calculated by density functional theory, in the hybrid HSE06 unless a key names another functional. The film is modelled by 6 periodic cells, with no surface, which were chosen from 32 for a low energy, a wide gap and few dangling bonds. First learned NEP potentials quenched them from the melt at about 20 K/ps and a chosen density, with springs against gas molecules, and the learned PET-MAD-S 1.6 annealed those. r²SCAN then aged each by keeping whichever of over 100 local disturbances lowered it, and r²SCAN+rVV10 relaxed it to zero stress. Plain r²SCAN then relaxed its atoms once more. Each site is a random Si atom of a cell. The film only relaxes about the defect, and isn't melted or annealed with it, so an impurity that was there during growth may be bonded otherwise. Our plane-wave PAW DFT code relaxed each charge at fixed volume and spin, first in r²SCAN (500 eV) from distorted starts and from the neighbouring charges' structures, and then in HSE06 (450 eV) from the best of those, at Γ. Spin–orbit coupling and zero-point motion are left out. Charged cells have Kumagai and Oba's correction, and vertical levels that of Gake et al., both in our own code, with the film's dielectric constants from perturbation theory in r²SCAN, at Γ in one to three of its cells.", "known_error": "In our tests, mostly on vacancies, H and main-group guests in oxides and nitrides, a site's thermodynamic level in HSE06 moved by 0.05 eV in VASP at the same structures (root mean square), by 0.2 in a cell four times as large, and by 0.2 with 60% more starts, which moved a mean of six sites by 0.1. Most hardly moved, and a few by 1 eV or more. Those starts moved HSE06's vertical levels by 0.4 eV, and formation energies in both HSE06 and r²SCAN by 0.2, apart from two sites in Si₃N₄. Where we compared them, HSE06's gaps of such cells lay from about 1.5 eV under measured ones (SiO₂ and AlN) to about 1 over (Nb₂O₅), so whether a level near an edge is in a real film's gap isn't settled.", "check_against_measurements": "We found no measured level of an identified defect in an amorphous nitride. In HSE06, eleven vertical levels in amorphous oxides were 0.9 eV from measured absorption, photoemission and detrapping energies (root mean square), which misses our bar of 0.6, though an absorption also has the attraction that these leave out. The error in a change was 1.2 eV, against 2.1 for predicting none. HSE06's thermodynamic levels in two silicate glasses failed against redox potentials in melts: under 80% of pairs were in order, and changes were worse than predicting none. A melt compensates each charge and these cells don't, and the errors follow the defect's charge, by about 1 eV for each unit.", "definitions": "A level is the Fermi level at which two relaxed charges are equal in energy, whatever barrier lies between them. A vertical level keeps the atoms of its first charge, and has no attraction between electron and hole. Each method's edges are its own highest filled and lowest empty levels of the same cell with nothing added. They can be tail states, and they and the film's own traps can lie on the miscoordinated atoms that a fast quench leaves. U is the level at which a charge gains an electron less that at which it loses one. It is given only at sites where every carrier is on or beside the defect, and the spin on the Na changes in both steps with no bond between anions made or broken, so its mean needn't be the difference of the mean levels. A carrier counts as spread if under about half of it lies in a sphere of 15 atoms' volume. So small a cell can't hold a shallow, hydrogen-like state. A state with no unpaired electron is spin-restricted. Each method has its own state of each charge, which is the lowest that it found, except that one with a spread carrier has to be 0.7 eV lower to count, and one with a carrier trapped elsewhere 0.5 eV. Charges that weren't tried can be lower, as the film itself can trap further carriers. A bond is any contact within 0.45 Å of the covalent radii's sum that no third atom bridges at over 80°. Formation energies have the Fermi level at the method's own valence edge, and exchange atoms with bcc Na and Si. They leave out what the glass itself gained, where undoing the defect shows a gain. If the Na held all the change, its formal valence would be the charge plus 4. An atom's spin or share is that in its Voronoi cell.", "charges_tried": ["−1", "−2", "−3"], "site": "5 of 6", "place_angstrom": [7.75, 1.63, 6.09], "bonds_of_the_Si_that_was_there_in_r2scan": "N at 1.73, N at 1.74, N at 1.76, N at 1.89, N at 1.93 Å", "the_host_cells_atoms_by_number_of_bonds_in_r2scan": {"N": {"3": 62, "4": 2}, "Si": {"4": 46, "5": 2}}, "structure_before_relaxing_made_from_the_r2scan_host": {"lattice_angstrom": [[10.525, -0.231, 0.111], [-0.231, 10.888, -0.115], [0.111, -0.115, 10.634]], "positions_angstrom": {"N1": [6.14, 2.13, 5.63], "N2": [4.15, 8.65, 9.41], "N3": [0.0, 9.87, 6.11], "N4": [9.1, 1.1, 1.69], "N5": [2.66, 4.14, 2.03], "N6": [0.7, 3.73, 5.88], "N7": [0.6, 5.98, 2.21], "N8": [2.1, 9.37, 7.78], "N9": [10.3, 8.04, 4.06], "N10": [5.44, 8.87, 4.57], "N11": [0.12, 5.37, 7.87], "N12": [2.52, 6.54, 8.42], "N13": [10.25, 6.74, 10.46], "N14": [2.95, 8.1, 3.12], "N15": [2.86, 10.4, 5.28], "N16": [4.92, 2.4, 8.09], "N17": [0.61, 7.28, 6.35], "N18": [9.26, -0.08, 9.71], "N19": [9.66, 2.34, 9.97], "N20": [4.09, 3.38, 10.2], "N21": [3.01, 10.22, 1.38], "N22": [3.93, 6.18, 0.25], "N23": [1.98, 7.76, 0.43], "N24": [7.97, 9.68, 3.12], "N25": [8.22, 8.2, 5.68], "N26": [0.35, 0.19, 3.72], "N27": [6.12, 10.61, 1.55], "N28": [1.26, 1.12, 6.49], "N29": [5.15, 4.62, 6.05], "N30": [10.47, 2.83, 3.38], "N31": [7.03, 5.16, 3.85], "N32": [1.1, 1.26, 0.99], "N33": [8.49, 5.02, 9.68], "N34": [3.44, 2.35, 5.84], "N35": [2.41, 1.85, 3.49], "N36": [1.78, 5.57, 4.56], "N37": [8.13, 8.81, 0.47], "N38": [6.83, 9.54, 8.66], "N39": [6.42, 5.4, 0.99], "N40": [5.69, 7.95, 1.97], "N41": [5.95, 7.3, 7.39], "N42": [8.55, 3.98, 1.61], "N43": [3.24, 7.78, 5.89], "N44": [8.38, 3.35, 5.62], "N45": [6.32, 7.19, 10.03], "N46": [8.67, 6.76, 2.26], "N47": [4.72, 10.14, 7.23], "N48": [7.15, 2.58, 10.06], "N49": [4.84, 0.74, 3.73], "N50": [4.03, 1.66, 1.36], "N51": [7.44, 1.88, 3.26], "N52": [3.21, 0.65, 9.47], "N53": [7.64, 5.71, 6.67], "N54": [7.04, 10.66, 5.75], "N55": [5.97, 4.81, 8.76], "N56": [2.23, 3.36, 8.13], "N57": [9.67, 5.49, 4.77], "N58": [7.55, 1.21, 7.78], "N59": [4.93, 3.42, 3.47], "N60": [4.44, 6.27, 3.86], "N61": [1.66, 4.91, 10.36], "N62": [8.75, 7.65, 8.43], "N63": [0.15, 9.09, 1.59], "N64": [9.34, 1.27, 5.51], "Si65": [6.0, 5.54, 7.22], "Si66": [1.6, 10.38, 6.49], "Si67": [8.34, 9.19, 9.41], "Si68": [9.95, 9.41, 3.14], "Si69": [3.11, 4.68, 0.42], "Si70": [2.07, 8.8, 1.75], "Si71": [3.39, 1.04, 4.69], "Si72": [2.76, 0.76, 0.57], "Si73": [5.68, 3.25, 9.38], "Si74": [6.94, 5.61, 9.91], "Si75": [6.44, 10.62, 7.35], "Si76": [1.4, 4.75, 3.05], "Si77": [4.68, 0.23, 2.08], "Si78": [8.56, 3.54, 10.53], "Si79": [7.62, 5.35, 2.2], "Si80": [7.73, 0.42, 2.46], "Si81": [8.31, 1.43, 9.26], "Si82": [0.03, 0.45, 5.46], "Si83": [3.52, 10.02, 8.53], "Si84": [10.05, 1.04, 0.24], "Si85": [0.92, 6.4, 0.55], "Si86": [4.72, 7.88, 3.34], "Si87": [3.43, 2.38, 8.95], "Si88": [5.4, 6.75, 0.8], "Si89": [5.9, 2.08, 3.99], "Si90": [7.67, 7.37, 7.05], "Si91": [4.92, 2.91, 6.47], "Si92": [7.14, 9.31, 4.81], "Si93": [3.21, 7.25, 9.87], "Si94": [9.61, 6.15, 8.97], "Si95": [9.91, 2.84, 5.18], "Si96": [3.59, 2.8, 2.58], "Si97": [9.41, 7.81, 1.01], "Si98": [4.15, 9.3, 5.74], "Si99": [8.1, 4.95, 5.23], "Si100": [0.47, 5.53, 5.91], "Si101": [5.34, 4.91, 4.3], "Si102": [8.87, 2.61, 2.54], "Si103": [2.08, 7.7, 7.17], "Si104": [0.91, 1.52, 2.78], "Si105": [9.96, 6.51, 3.39], "Si106": [2.89, 6.87, 4.43], "Si107": [6.92, 9.07, 1.65], "Si108": [1.61, 4.97, 8.63], "Si109": [10.02, 8.13, 5.72], "Si110": [5.72, 8.21, 8.82], "Si111": [1.89, 2.71, 6.55], "Na112": [7.75, 1.63, 6.09]}}, "gap_in_hse06_ev": 4.1, "gap_in_r2scan_ev": 3.12, "levels": [{"charges": "−1/−2", "above_valence_edge_in_hse06_ev": 1.54, "below_conduction_edge_in_hse06_ev": 2.56, "above_valence_edge_in_r2scan_ev": 0.97, "notes_on_hse06": ["Here a carrier lies mainly on the film's atoms beyond the defect's first neighbours at charge −1 and −2, in a trap that the film has anyway or that the defect made."]}, {"charges": "−2/−3", "above_valence_edge_in_hse06_ev": 2.05, "below_conduction_edge_in_hse06_ev": 2.06, "above_valence_edge_in_r2scan_ev": 1.51, "notes_on_hse06": ["Here a carrier lies mainly on the film's atoms beyond the defect's first neighbours at charge −2, in a trap that the film has anyway or that the defect made."]}], "states_in_hse06": [{"charge": "−1", "unpaired_electrons": 2, "carriers": "some trapped elsewhere in the film", "lowest_of_the_charges_tried_at_fermi_levels": "below 1.54 eV", "formation_energy_in_r2scan_ev": 7.25, "correction_included_in_hse06_ev": 0.27, "bonds_of_the_added_Na": "N at 2.22, N at 2.35, N at 2.39, N at 2.65, N at 2.71 Å", "atoms_with_most_spin": [{"atom": "N54", "spin": 0.81, "from_the_added_atom_angstrom": 3.5, "bonds": "Si at 1.69, Si at 1.72 Å"}, {"atom": "N1", "spin": 0.73, "from_the_added_atom_angstrom": 2.3, "bonds": "Si at 1.69, Si at 1.70, Na at 2.35 Å"}, {"atom": "N29", "spin": 0.11, "from_the_added_atom_angstrom": 3.6, "bonds": "Si at 1.71, Si at 1.77, Si at 1.80 Å"}, {"atom": "N58", "spin": 0.11, "from_the_added_atom_angstrom": 2.2, "bonds": "Si at 1.62, Si at 1.64, Na at 2.22 Å"}], "other_minima": [{"uncorrected_energy_over_this_in_hse06_ev": 0.97, "unpaired_electrons": 0, "carriers": "on or beside the defect"}], "unpaired_electrons_tried_in_either_method": [0, 2], "starts": {"HSE06": 5, "r²SCAN": 18}, "largest_force_ev_per_angstrom": 0.013, "relaxed_positions_of_atoms_that_moved_over_0.15_angstrom": {"N1": [6.21, 2.37, 5.7], "N4": [9.17, 1.18, 1.88], "N18": [9.21, -0.15, 9.89], "N30": [10.74, 2.91, 3.26], "N31": [6.92, 5.42, 3.78], "N44": [8.66, 3.63, 4.44], "N51": [7.27, 1.87, 3.15], "N53": [7.67, 5.53, 6.57], "N54": [6.84, 10.61, 5.71], "N57": [9.67, 5.89, 4.9], "N58": [7.46, 1.07, 8.0], "N64": [9.31, 1.41, 5.45], "Si81": [8.22, 1.3, 9.42], "Si95": [10.03, 2.81, 4.97], "Si99": [8.14, 5.13, 4.96], "Si102": [8.75, 2.79, 2.84], "Na112": [8.14, 2.88, 6.93]}}, {"charge": "−2", "unpaired_electrons": 1, "carriers": "some trapped elsewhere in the film", "lowest_of_the_charges_tried_at_fermi_levels": "above 1.54 eV and below 2.05 eV", "formation_energy_in_r2scan_ev": 8.22, "correction_included_in_hse06_ev": 0.88, "bonds_of_the_added_Na": "N at 2.19, N at 2.24, N at 2.29, N at 2.59 Å", "atoms_with_most_spin": [{"atom": "N54", "spin": 0.71, "from_the_added_atom_angstrom": 3.3, "bonds": "Si at 1.65, Si at 1.70 Å"}, {"atom": "N1", "spin": 0.12, "from_the_added_atom_angstrom": 2.2, "bonds": "Si at 1.63, Si at 1.64, Na at 2.24 Å"}, {"atom": "N25", "spin": 0.1, "from_the_added_atom_angstrom": 5.5, "bonds": "Si at 1.70, Si at 1.76, Si at 1.82 Å"}], "unpaired_electrons_tried_in_either_method": [1], "starts": {"HSE06": 3, "r²SCAN": 9}, "largest_force_ev_per_angstrom": 0.021, "relaxed_positions_of_atoms_that_moved_over_0.15_angstrom": {"N4": [9.16, 1.18, 1.91], "N18": [9.2, -0.14, 9.92], "N19": [9.56, 2.28, 10.1], "N30": [10.76, 2.93, 3.26], "N31": [6.91, 5.42, 3.8], "N44": [8.66, 3.63, 4.46], "N48": [7.07, 2.61, 10.23], "N51": [7.24, 1.86, 3.16], "N53": [7.68, 5.51, 6.59], "N54": [7.14, 10.43, 5.86], "N57": [9.67, 5.88, 4.91], "N58": [7.35, 1.09, 8.14], "N64": [9.35, 1.43, 5.39], "Si81": [8.17, 1.33, 9.49], "Si84": [10.0, 1.04, 0.39], "Si95": [10.06, 2.84, 4.96], "Si99": [8.14, 5.12, 4.98], "Si102": [8.71, 2.78, 2.88], "Na112": [8.02, 2.67, 6.77]}}, {"charge": "−3", "unpaired_electrons": 0, "lowest_of_the_charges_tried_at_fermi_levels": "above 2.05 eV", "formation_energy_in_r2scan_ev": 9.73, "correction_included_in_hse06_ev": 1.77, "bonds_of_the_added_Na": "N at 2.19, N at 2.19, N at 2.26, N at 2.62 Å", "unpaired_electrons_tried_in_either_method": [0], "starts": {"HSE06": 2, "r²SCAN": 6}, "largest_force_ev_per_angstrom": 0.018, "relaxed_positions_of_atoms_that_moved_over_0.15_angstrom": {"N1": [6.14, 2.27, 5.71], "N4": [9.17, 1.19, 1.93], "N18": [9.19, -0.15, 9.93], "N19": [9.54, 2.28, 10.11], "N25": [8.23, 8.03, 5.64], "N29": [5.0, 4.68, 6.04], "N30": [10.77, 2.94, 3.26], "N31": [6.9, 5.41, 3.81], "N44": [8.67, 3.63, 4.44], "N48": [7.05, 2.63, 10.23], "N51": [7.23, 1.87, 3.16], "N53": [7.66, 5.48, 6.6], "N54": [7.12, 10.48, 5.83], "N57": [9.69, 5.84, 4.9], "N58": [7.29, 1.09, 8.17], "N64": [9.37, 1.43, 5.37], "Si78": [8.49, 3.52, 10.66], "Si81": [8.15, 1.33, 9.49], "Si84": [9.99, 1.04, 0.4], "Si90": [7.72, 7.21, 7.02], "Si95": [10.07, 2.84, 4.95], "Si99": [8.13, 5.1, 4.99], "Si102": [8.7, 2.78, 2.87], "Na112": [8.03, 2.6, 6.76]}}]}